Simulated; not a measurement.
{"title": "The resistivity that Ta2Si's own point defects add", "method": "Plane-wave PAW DFT, at 570 eV with a Fermi–Dirac smearing of 0.1 eV. In a small cell of 96 sites, r²SCAN relaxed each defect from one or more shaken starts with no symmetry, and the lowest end was searched for lower electronic and magnetic states in each functional but LAK, which is run without spin, and only where r²SCAN finds no moment. A moment that gains under 0.01 eV is dropped. That form, and up to two within 0.2 eV of it, were then relaxed with their symmetry held in a large cell of 192 sites at the crystal's own lattice, which chose between them. The resistivity is that of a lone defect in the infinite metal, to all orders in the large cell's self-consistent potential (on 3×3×3 k-points), and is averaged over its equivalent sites and orientations. One at.% is one defect for each 100 of the crystal's atoms. For each self-interstitial (Si and Ta), one further start was the lowest form of our separate search, in which a learned potential proposed forms and DFT relaxed them. Its end was ranked in the large cell too, and is taken if it's lower by about 0.02 eV or more. PBEsol, RPBE and LAK take the same structure, scaled to their own volume of the crystal. It's the cold, dilute limit, with no phonons, clusters or Kondo effect, and with no spin–orbit coupling unless that is named.", "our tests": "In our r²SCAN tests on about ten symmetric defects in six good metals, a denser mesh or a smearing of 0.04 eV changed the resistivity by at most 2%, and a cell of half the size by at most 4% (or 5% for one very weak scatterer). On 28 impurities' places, about twice as many fresh starts of the same kinds found nothing lower by more than about 0.01 eV, but other kinds of start often did. The functionals' spread is no bound on the error.", "lab check": "This method passed its lab check on elemental metals. The main method differed from the measured residual resistivities of 67 solutes and vacancies, in 12 elemental metals, by 30% on average, where our limit for passing is 35%. The 6 vacancies were off by a factor of 1.6 on average (5 too high), and the 12 solutes in cobalt by a factor of 1.6 on average (11 too low). The worst was a magnetic solute, too low by a factor of 4.9 in r²SCAN, but within a quarter in three other functionals. The main method differed from 6 less certain values, among them Ru's only two, by a factor of 2.3 on average. We found no measurement for Rh, Ir or a compound.", "host": {"formula": "Ta2Si", "structure": "CuAl2 type", "space group": "I4/mcm (140)", "a, b and c in r²SCAN, Å": [6.166, 6.166, 5.052]}, "defects": [{"defect": "Ta as an extra atom that has pushed Si off its site", "the added resistivity in the dilute limit, in µΩ·cm per at.%, as a mean over directions": {"r²SCAN": 78.8, "PBEsol": 84.0, "RPBE": 79.8, "LAK": 72.5}, "the methods' range, as % of their mean": 15, "that resistivity along each axis, in r²SCAN": {"a": 89.8, "c": 56.9}, "that resistivity from the small cell, in r²SCAN": {"relaxed": 78.4, "relaxed, with spin–orbit coupling": 97.9}, "the relaxed defect, in r²SCAN": {"nearest atoms' distances from it, Å (and those of their sites in the perfect crystal)": ["1 Si at 2.49 (0.11)", "1 Si at 2.55 (2.52)", "1 Si at 2.56 (2.54)", "1 Ta at 2.68 (2.55)", "1 Ta at 2.69 (2.59)", "1 Ta at 2.73 (2.64)", "1 Ta at 2.74 (2.72)", "1 Ta at 2.75 (2.72)", "1 Ta at 2.76 (2.69)", "1 Ta at 2.82 (2.62)", "1 Ta at 2.90 (2.53)"], "largest move of a host atom, Å": 2.58, "swelling of the crystal at a fixed number of sites, Å³, from the stress": 27.9, "Bader charge, e": -0.19, "host atoms' median Bader charges, e": {"Ta": 0.68, "Si": -1.36}}, "search": {"starts": 8, "of which ended in this form": 1, "next lowest ends, in r²SCAN": [{"eV higher, in the large cell": 0.5, "nearest atoms": {"Ta": 4, "Si": 4}, "shortest distance, Å": 2.41}, {"eV higher, in the small cell": 1.24, "nearest atoms": {"Ta": 5, "Si": 4}, "shortest distance, Å": 2.31}, {"eV higher, in the small cell": 1.25, "nearest atoms": {"Ta": 5, "Si": 4}, "shortest distance, Å": 2.4}]}, "doubts": ["Some of these results are doubtful; see the notes after them."], "notes_on_the_results": {"doubts": ["A host atom has moved 2.58 Å from its site, so the method is less reliable for it.", "Spin–orbit coupling, which these values lack, raises the small cell's by 25%."]}}, {"defect": "Si between the sites", "the added resistivity in the dilute limit, in µΩ·cm per at.%, as a mean over directions": {"r²SCAN": 34.6, "PBEsol": 36.9, "RPBE": 35.0, "LAK": 30.9}, "the methods' range, as % of their mean": 17, "that resistivity along each axis, in r²SCAN": {"a": 38.2, "c": 27.5}, "that resistivity from the small cell, in r²SCAN": {"relaxed": 36.0, "relaxed, with spin–orbit coupling": 54.3}, "the relaxed defect, in r²SCAN": {"nearest atoms' distances from it, Å (and those of their sites in the perfect crystal)": ["1 Ta at 2.24 (1.52)", "2 Ta at 2.31 (2.01)", "2 Ta at 2.53 (2.53)", "4 Si at 2.61 (2.63)"], "largest move of a host atom, Å": 0.72, "swelling of the crystal at a fixed number of sites, Å³, from the stress": 17.6, "Bader charge, e": -0.48, "host atoms' median Bader charges, e": {"Ta": 0.68, "Si": -1.36}}, "search": {"starts": 5, "of which ended in this form": 4, "next lowest ends, in r²SCAN": [{"eV higher, in the small cell": 0.29, "nearest atoms": {"Ta": 6, "Si": 1}, "shortest distance, Å": 2.21}]}, "doubts": ["Some of these results are doubtful; see the notes after them."], "notes_on_the_results": {"doubts": ["A host atom has moved 0.72 Å from its site, so the name says only how the defect began, and the method is less reliable for it.", "Spin–orbit coupling, which these values lack, raises the small cell's by 51%."]}}, {"defect": "a vacancy on the Ta site", "the added resistivity in the dilute limit, in µΩ·cm per at.%, as a mean over directions": {"r²SCAN": 58.2, "PBEsol": 57.4, "RPBE": 58.1, "LAK": 59.1}, "the methods' range, as % of their mean": 3, "that resistivity along each axis, in r²SCAN": {"a": 66.0, "c": 42.6}, "that resistivity from the small cell, in r²SCAN": {"relaxed": 58.5, "with the host's atoms left on their sites": 59.5, "relaxed, with spin–orbit coupling": 86.0}, "the relaxed defect, in r²SCAN": {"nearest atoms' distances from the empty site, Å (and those of their sites in the perfect crystal)": ["4 Si at 2.54 (2.63)", "1 Ta at 2.68 (2.85)", "2 Ta at 2.90 (2.94)"], "largest move of a host atom, Å": 0.17, "swelling of the crystal at a fixed number of sites, Å³, from the stress": -4.7}, "search": {"starts": 1}, "doubts": ["Some of these results are doubtful; see the notes after them."], "notes_on_the_results": {"doubts": ["Spin–orbit coupling, which these values lack, raises the small cell's by 47%."]}}, {"defect": "a vacancy on the Si site", "the added resistivity in the dilute limit, in µΩ·cm per at.%, as a mean over directions": {"r²SCAN": 30.0, "PBEsol": 28.8, "RPBE": 29.7, "LAK": 29.5}, "the methods' range, as % of their mean": 4, "that resistivity along each axis, in r²SCAN": {"a": 34.9, "c": 20.1}, "that resistivity from the small cell, in r²SCAN": {"relaxed": 30.6, "with the host's atoms left on their sites": 25.3, "relaxed, with spin–orbit coupling": 49.9}, "the relaxed defect, in r²SCAN": {"nearest atoms' distances from the empty site, Å (and those of their sites in the perfect crystal)": ["2 Si at 2.49 (2.53)", "8 Ta at 2.56 (2.63)"], "largest move of a host atom, Å": 0.07, "swelling of the crystal at a fixed number of sites, Å³, from the stress": -6.4}, "search": {"starts": 1}, "doubts": ["Some of these results are doubtful; see the notes after them."], "notes_on_the_results": {"doubts": ["Spin–orbit coupling, which these values lack, raises the small cell's by 63%."]}}, {"defect": "Ta on the Si site", "the added resistivity in the dilute limit, in µΩ·cm per at.%, as a mean over directions": {"r²SCAN": 59.1, "PBEsol": 69.3, "RPBE": 60.5, "LAK": 49.7}, "the methods' range, as % of their mean": 33, "that resistivity along each axis, in r²SCAN": {"a": 70.8, "c": 35.6}, "that resistivity from the small cell, in r²SCAN": {"relaxed": 58.8, "with the host's atoms left on their sites": 60.4, "relaxed, with spin–orbit coupling": 75.3}, "the relaxed defect, in r²SCAN": {"nearest atoms' distances from it, Å (and those of their sites in the perfect crystal)": ["2 Si at 2.56 (2.53)", "8 Ta at 2.70 (2.63)"], "largest move of a host atom, Å": 0.07, "swelling of the crystal at a fixed number of sites, Å³, from the stress": 10.3, "Bader charge, e": -0.57, "host atoms' median Bader charges, e": {"Ta": 0.68, "Si": -1.36}}, "search": {"starts": 1}, "doubts": ["Some of these results are doubtful; see the notes after them."], "notes_on_the_results": {"doubts": ["Spin–orbit coupling, which these values lack, raises the small cell's by 28%."]}}, {"defect": "Si on the Ta site", "the added resistivity in the dilute limit, in µΩ·cm per at.%, as a mean over directions": {"r²SCAN": 32.9, "PBEsol": 34.8, "RPBE": 34.4, "LAK": 29.3}, "the methods' range, as % of their mean": 17, "that resistivity along each axis, in r²SCAN": {"a": 36.8, "c": 25.1}, "that resistivity from the small cell, in r²SCAN": {"relaxed": 33.4, "with the host's atoms left on their sites": 30.0, "relaxed, with spin–orbit coupling": 52.8}, "the relaxed defect, in r²SCAN": {"nearest atoms' distances from it, Å (and those of their sites in the perfect crystal)": ["1 Ta at 2.62 (2.66)", "4 Si at 2.71 (2.69)", "2 Ta at 2.93 (3.05)", "4 Ta at 3.12 (3.15)", "2 Ta at 3.24 (3.18)"], "largest move of a host atom, Å": 0.12, "distance from the site's middle, Å": 0.19, "swelling of the crystal at a fixed number of sites, Å³, from the stress": -3.6, "Bader charge, e": -0.28, "host atoms' median Bader charges, e": {"Ta": 0.68, "Si": -1.36}}, "search": {"starts": 1}, "doubts": ["Some of these results are doubtful; see the notes after them."], "notes_on_the_results": {"doubts": ["Spin–orbit coupling, which these values lack, raises the small cell's by 58%."]}}], "off its composition": {"about": "The host's chemical potentials are those of dilute vacancies and antisites (and of any self-interstitials that were calculated) at a low temperature. An excess is held by the commonest of them, as long as that has under 2% of its sites at 400 °C. Near that limit, or near a switch, several defects share it. In our tests the given value was then up to 45% off at that limit, and up to severalfold or more at a switch. No second phase is allowed for, so a real compound may not get that far off its composition.", "energies of formation at the exact composition, eV": {"Ta as an extra atom that has pushed Si off its site": {"r²SCAN": 7.75, "PBEsol": 7.36, "RPBE": 7.15}, "Si between the sites": {"r²SCAN": 5.4, "PBEsol": 5.22, "RPBE": 5.03}, "a vacancy on the Ta site": {"r²SCAN": 2.71, "PBEsol": 2.78, "RPBE": 2.46}, "a vacancy on the Si site": {"r²SCAN": 2.71, "PBEsol": 2.51, "RPBE": 2.42}, "Ta on the Si site": {"r²SCAN": 3.64, "PBEsol": 3.31, "RPBE": 3.31}, "Si on the Ta site": {"r²SCAN": 2.71, "PBEsol": 2.5, "RPBE": 2.42}}, "the switch for Ta": "As the excess grows another defect takes it over, unless a second phase forms first. In equilibrium at 400 °C, with no vibrations, the fraction of their sites that each has at that switch is about 4e-07 in r²SCAN, 2e-07 in PBEsol and 2e-05 in RPBE.", "an excess of Ta, below the switch": {"is held by": {"r²SCAN": "a vacancy on the Si site", "PBEsol": "a vacancy on the Si site", "RPBE": "a vacancy on the Si site"}, "added resistivity in the dilute limit, µΩ·cm for each at.% more Ta": {"r²SCAN": 45.0, "PBEsol": 43.2, "RPBE": 44.6}}, "an excess of Ta, above the switch": {"is held by": {"r²SCAN": "Ta on the Si site", "PBEsol": "Ta on the Si site", "RPBE": "Ta on the Si site"}, "added resistivity in the dilute limit, µΩ·cm for each at.% more Ta": {"r²SCAN": 59.1, "PBEsol": 69.3, "RPBE": 60.5}}, "the switch for Si": "As the excess grows another defect takes it over, unless a second phase forms first. In equilibrium at 400 °C, with no vibrations, the fraction of their sites that each has at that switch is about 5e-21 in r²SCAN. In PBEsol and RPBE there's none while they're dilute.", "an excess of Si, below the switch": {"is held by": {"r²SCAN": "a vacancy on the Ta site", "PBEsol": "Si on the Ta site", "RPBE": "Si on the Ta site"}, "added resistivity in the dilute limit, µΩ·cm for each at.% more Si": {"r²SCAN": 175.0, "PBEsol": 34.8, "RPBE": 34.4}}, "an excess of Si, above the switch": {"is held by": {"r²SCAN": "Si on the Ta site", "PBEsol": "Si on the Ta site", "RPBE": "Si on the Ta site"}, "added resistivity in the dilute limit, µΩ·cm for each at.% more Si": {"r²SCAN": 32.9, "PBEsol": 34.8, "RPBE": 34.4}}}, "series": ["The resistivity of compounds for wiring that are off their composition", "The resistivity of self-interstitials in conductors for wiring", "The resistivity of vacancies in conductors for wiring", "The resistivity of antisites in conductors for wiring"], "structures, in r²SCAN": {"crystal": {"primitive vectors, Å": [[-3.0832, 3.0832, 2.5259], [3.0832, -3.0832, 2.5259], [3.0832, 3.0832, -2.5259]], "atoms, Å": ["Ta 2.0756 1.0075 0", "Ta 2.0756 -1.0075 2.5259", "Ta 1.0075 2.0756 2.5259", "Ta 1.0075 4.0907 0", "Si 0 0 3.7888", "Si 0 0 1.2629"], "supercell, in primitive vectors": [[-2, -4, -2], [0, 2, -2], [2, 0, -2]]}, "Ta as an extra atom that has pushed Si off its site": {"place in the crystal, Å": [-9.341, 9.192, -3.781], "nearest atoms, from there": ["Ta 0 0 0", "Si -0.894 -1.991 1.208", "Si 0.056 0.058 2.546", "Si 0.08 0.055 -2.555", "Ta -0.918 -2.115 -1.374", "Ta -2.052 1.119 -1.328", "Ta -0.923 2.201 1.319", "Ta 1.093 2.156 -1.288", "Ta 2.184 1.045 1.298", "Ta 2.231 -0.949 -1.309", "Ta 1.425 -2.06 1.29", "Ta -2.534 -0.447 1.331", "Si -2.979 -2.989 0.005", "Ta -4.033 -0.943 -1.289", "Si -2.998 3.206 -0.031", "Ta -0.921 -2.034 3.803", "Ta 1.15 -4.072 -1.27", "Ta -2.012 -0.945 -3.828", "Ta -0.924 4.162 -1.281", "Si 3.167 3.134 0.003", "Ta -2.014 1.094 3.831", "Ta 1.102 -2.037 -3.818", "Ta 1.095 4.158 1.255", "Ta -0.922 2.151 -3.822", "Ta 2.198 -0.943 3.804", "Si 3.274 -3.079 -0.06"]}, "Si between the sites": {"place in the crystal, Å": [2.082, -1.001, 0.0], "nearest atoms, from there": ["Si 0 0 0", "Ta -1.587 -1.587 0", "Ta 0.005 2.313 0", "Ta 2.313 0.005 0", "Ta -0.012 -0.012 2.533", "Ta -0.012 -0.012 -2.533", "Si -2.075 0.968 1.247", "Si -2.075 0.968 -1.247", "Si 0.968 -2.075 1.247", "Si 0.968 -2.075 -1.247", "Ta 2.034 2.034 2.531", "Ta 2.034 2.034 -2.531", "Ta 3.096 -1.078 2.532", "Ta -1.078 3.096 2.532", "Ta -1.078 3.096 -2.532", "Ta 3.096 -1.078 -2.532", "Ta -1.085 -3.114 -2.543", "Ta -3.114 -1.085 2.543", "Ta -3.114 -1.085 -2.543", "Ta -1.085 -3.114 2.543", "Ta -4.175 0 0", "Ta 0 -4.175 0", "Ta -3.059 3.07 0", "Ta 3.07 -3.059 0", "Ta 3.104 3.104 0"]}, "a vacancy on the Ta site": {"place in the crystal, Å": [2.076, 1.008, 0.0], "nearest atoms, from there": ["Si 0.997 1.986 1.228", "Si 0.997 1.986 -1.228", "Si -1.986 -0.997 1.228", "Si -1.986 -0.997 -1.228", "Ta 1.892 -1.892 0", "Ta -1.049 1.049 2.495", "Ta -1.049 1.049 -2.495", "Ta 2.014 -0.009 2.536", "Ta 0.009 -2.014 2.536", "Ta 0.009 -2.014 -2.536", "Ta 2.014 -0.009 -2.536", "Ta -1.068 3.089 0", "Ta -3.089 1.068 0", "Ta 3.146 1.099 0", "Ta -1.099 -3.146 0", "Si 4.068 -1 1.256", "Si 1 -4.068 1.256", "Si 1 -4.068 -1.256", "Si 4.068 -1 -1.256", "Si 1.01 2.077 3.779", "Si -2.077 -1.01 3.779", "Si -2.077 -1.01 -3.779", "Si 1.01 2.077 -3.779", "Ta 1.992 4.116 0", "Ta -4.116 -1.992 0"]}, "a vacancy on the Si site": {"place in the crystal, Å": [0.0, 0.0, 3.789], "nearest atoms, from there": ["Si 0 0 2.488", "Si 0 0 -2.488", "Ta 2.027 0.971 1.22", "Ta -0.971 2.027 1.22", "Ta -0.971 -2.027 -1.22", "Ta -2.027 -0.971 1.22", "Ta -2.027 0.971 -1.22", "Ta 2.027 -0.971 -1.22", "Ta 0.971 2.027 -1.22", "Ta 0.971 -2.027 1.22", "Si -3.068 3.068 0", "Si 3.068 3.068 0", "Si 3.068 -3.068 0", "Si -3.068 -3.068 0", "Ta 0.994 4.086 1.264", "Ta -0.994 4.086 -1.264", "Ta 4.086 -0.994 1.264", "Ta 4.086 0.994 -1.264", "Ta -4.086 -0.994 -1.264", "Ta -0.994 -4.086 1.264", "Ta 0.994 -4.086 -1.264", "Ta -4.086 0.994 1.264"]}, "Ta on the Si site": {"place in the crystal, Å": [0.0, 0.0, 3.789], "nearest atoms, from there": ["Ta 0 0 0", "Si 0 0 2.564", "Si 0 0 -2.564", "Ta 2.123 1.019 1.317", "Ta -1.019 2.123 1.317", "Ta -1.019 -2.123 -1.317", "Ta -2.123 -1.019 1.317", "Ta -2.123 1.019 -1.317", "Ta 2.123 -1.019 -1.317", "Ta 1.019 2.123 -1.317", "Ta 1.019 -2.123 1.317", "Si -3.084 3.084 0", "Si 3.084 3.084 0", "Si 3.084 -3.084 0", "Si -3.084 -3.084 0", "Ta 1.02 4.093 1.261", "Ta -1.02 4.093 -1.261", "Ta 4.093 -1.02 1.261", "Ta 4.093 1.02 -1.261", "Ta -4.093 -1.02 -1.261", "Ta -1.02 -4.093 1.261", "Ta 1.02 -4.093 -1.261", "Ta -4.093 1.02 1.261"]}, "Si on the Ta site": {"place in the crystal, Å": [2.076, 1.008, 0.0], "nearest atoms, from there": ["Si 0.136 -0.136 0", "Si 1.042 2.087 1.255", "Si 1.042 2.087 -1.255", "Si -2.087 -1.042 1.255", "Si -2.087 -1.042 -1.255", "Ta 1.99 -1.99 0", "Ta -1.021 1.021 2.427", "Ta -1.021 1.021 -2.427", "Ta 2.001 0.011 2.494", "Ta -0.011 -2.001 2.494", "Ta -0.011 -2.001 -2.494", "Ta 2.001 0.011 -2.494", "Ta -1.049 3.079 0", "Ta -3.079 1.049 0", "Ta 3.135 1.088 0", "Ta -1.088 -3.135 0", "Si 4.084 -1.004 1.259", "Si 1.004 -4.084 1.259", "Si 1.004 -4.084 -1.259", "Si 4.084 -1.004 -1.259", "Si 1.001 2.081 3.776", "Si -2.081 -1.001 3.776", "Si -2.081 -1.001 -3.776", "Si 1.001 2.081 -3.776", "Ta 2.017 4.16 0", "Ta -4.16 -2.017 0"]}}, "run_times": ["r²SCAN relaxation of the perfect crystal (6 atoms): 27 s on 8 vCPUs (AMD EPYC).", "r²SCAN relaxations from several starts, without symmetry, in the DFT code, 8 runs (95 to 97 atoms): 1,826 to 7,419 s each on 16 vCPUs (AMD EPYC, Intel Xeon).", "r²SCAN relaxation, 6 runs (191 to 193 atoms): 352 to 968 s each on 16 vCPUs (AMD EPYC, Intel Xeon).", "r²SCAN relaxation, in which at least one calculation stopped for want of memory: 991 s on 16 vCPUs (AMD EPYC).", "r²SCAN relaxation (193 atoms): 32 s on one H100.", "r²SCAN search for lower electronic states in the DFT code, 6 runs (95 to 97 atoms): 1,289 to 2,621 s each on 16 vCPUs (AMD EPYC).", "PBEsol stresses of the perfect crystal, for its volume, in the DFT code (6 atoms): 37 s on 8 vCPUs (AMD EPYC).", "PBEsol search for lower electronic states in the DFT code, in which at least one calculation stopped for want of memory: 874 s on 16 vCPUs (AMD EPYC).", "PBEsol search for lower electronic states in the DFT code (97 atoms): 31 s on one H100.", "RPBE stresses of the perfect crystal, for its volume, in the DFT code (6 atoms): 36 s on 8 vCPUs (AMD EPYC).", "RPBE search for lower electronic states in the DFT code, 6 runs (95 to 97 atoms): 525 to 1,652 s each on 16 vCPUs (AMD EPYC, Intel Xeon).", "r²SCAN residual resistivity in the DFT code, 16 runs (95 to 193 atoms): 191 to 2,232 s each on 16 vCPUs (AMD EPYC, Intel Xeon).", "PBEsol residual resistivity in the DFT code, in which at least one calculation stopped for want of memory: 2,148 s on 16 vCPUs (Intel Xeon).", "PBEsol residual resistivity in the DFT code (193 atoms): 35 s on one H100.", "RPBE residual resistivity in the DFT code, in which at least one calculation stopped for want of memory: 789 s on 16 vCPUs (Intel Xeon).", "RPBE residual resistivity in the DFT code (193 atoms): 27 s on one H100.", "LAK stresses of the perfect crystal, for its volume, in the DFT code (6 atoms): 70 s on 8 vCPUs (AMD EPYC).", "LAK residual resistivity in the DFT code, in which at least one calculation stopped for want of memory: 257 s on 16 vCPUs (Intel Xeon).", "LAK residual resistivity in the DFT code (193 atoms): 34 s on one H100.", "r²SCAN+SOC residual resistivity in the DFT code, in which at least one calculation stopped for want of memory, 6 runs: 10 to 111 s each on 16 vCPUs (AMD EPYC, Intel Xeon).", "r²SCAN+SOC residual resistivity in the DFT code (97 atoms): 94 s on one H100.", "r²SCAN single point on the perfect supercell in the DFT code, 2 runs (96 to 192 atoms): 56 to 127 s each on 16 vCPUs (AMD EPYC).", "PBEsol single point on the perfect supercell in the DFT code (192 atoms): 105 s on 16 vCPUs (AMD EPYC).", "RPBE single point on the perfect supercell in the DFT code (192 atoms): 107 s on 16 vCPUs (AMD EPYC).", "r²SCAN stresses of the perfect crystal, for its volume, in the DFT code (6 atoms): 57 s on 8 vCPUs (AMD EPYC).", "PBEsol search for lower electronic states in the DFT code, 5 runs (95 to 97 atoms): 517 to 1,326 s each on 16 vCPUs (AMD EPYC).", "PBEsol residual resistivity in the DFT code, 5 runs (191 to 193 atoms): 469 to 706 s each on 16 vCPUs (AMD EPYC).", "RPBE residual resistivity in the DFT code, 5 runs (191 to 193 atoms): 370 to 584 s each on 16 vCPUs (AMD EPYC).", "LAK residual resistivity in the DFT code, 5 runs (191 to 193 atoms): 526 to 776 s each on 16 vCPUs (AMD EPYC).", "r²SCAN+SOC residual resistivity in the DFT code, 5 runs (95 to 97 atoms): 48 to 59 s each on one H200."]}